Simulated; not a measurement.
{"formula": "SrMn3I8", "space_group": "R-3m", "property": "magnetic ground state among collinear orders", "method": {"name": "r²SCAN+U+rVV10 (U = 1.7 eV on Mn)", "program": "dft", "known_error": "On oxides and halides with a U in our tests, it told rightly whether a magnet has a net moment or is an antiferromagnet in 158 of 184, missed measured ordered moments by 0.3 μB on average, and gave an order to 10 of 11 that really have none. Its competing phases and elements may have used any of our builds. Put on one zero, their energies agreed within 0.13 meV per atom in nine of ten, but about one magnetic run in fifty ended in another state."}, "notes": ["The moments are spins alone, and a site's is that within a sphere whose radius is about 0.4 of its atom's shortest bond.", "A label such as I2 counts that element's sites, in the structure's order.", "The values with spin–orbit coupling rest on a further run, with no atom moved and the spins started along c. All the others leave it out.", "In our tests on five chlorides and bromides, the gap in r²SCAN with a U was up to 1.5 eV too narrow.", "With spin–orbit coupling a gap in r²SCAN+U+rVV10 is usually too narrow, so it needn't be nearer the real one than the gap without."], "caution": "Some of these results are doubtful; see the notes after them.", "values": {"magnetic_order": "antiferromagnetic", "kind_of_order_is_decided_in_this_method": true, "net_moment_μB_per_formula_unit": 0.0, "site_moments_μB": {"Mn": [4.66, -4.66], "I2": [0.04, -0.04], "I1": [0.05, -0.05]}, "with_spin_orbit": {"sizes_of_spin_moments_μB": {"Mn": 4.65}}, "without_it_on_the_same_k_points": {"sizes_of_spin_moments_μB": {"Mn": 4.66}}, "list_of_orders": [{"order": "the ground state's order (spins opposed in none of the Mn–Mn pairs at 4.30 Å, all at 7.36 Å and none at 7.45 Å)", "energy_meV_per_magnetic_atom": -1.1}, {"order": "parallel spins", "energy_meV_per_magnetic_atom": 0}, {"order": "spins opposed in 2/3 of the Mn–Mn pairs at 4.30 Å, 1/3 at 7.36 Å and 1/3 at 7.45 Å", "energy_meV_per_magnetic_atom": 0.6}, {"order": "spins opposed in 2/3 of the Mn–Mn pairs at 4.30 Å, 1/3 at 7.36 Å and 2/3 at 7.45 Å", "energy_meV_per_magnetic_atom": 1.0}]}, "structure": {"cell": {"a": 8.597, "c": 20.758}, "sites": [["Sr", "3a", 0, 0, 0], ["Mn", "9e", 0.5, 0, 0], ["I", "6c", 0, 0, 0.2542], ["I", "18h", 0.1538, 0.8462, 0.5837]], "relaxed_in": "r²SCAN+U+rVV10 (U = 1.7 eV on Mn)", "starting_structure": "a calculated one from the Alexandria database"}, "ground_state": {"method": "r²SCAN+U+rVV10", "program": "dft", "energy_above_hull_meV_per_atom": 37}, "notes_on_the_results": {"notes": ["By their coarse meshes of k-points, the list's energies can be several meV off.", "The crystal's relaxation began in space group C2/m with 12 atoms in the primitive cell, and ended within 0.03 Å of the higher symmetry of space group R-3m.", "Spins are parallel out to 4.30 Å, and opposed in all of the Mn–Mn pairs at 7.35 Å and in none at 7.45 Å. The spins form alternating (001) layers, 6.9 Å apart.", "This is the lowest state found from ten collinear starts. The list's distances and energies, per Mn, are from rougher runs with fewer k-points, on the structure relaxed from parallel spins. With the two compared states relaxed and with the full k-points, this state lies 1.0 meV per Mn below parallel spins. The list leaves out further states, from +1.8 up.", "The ground state's band edges weren't searched for again with spin–orbit coupling, so its gap with that may be too wide."]}}